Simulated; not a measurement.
{"reaction": "Co(OAc)2 → Co(OAc) + OAc", "what": "Loss of OAc from bis(acetato)cobalt as a radical, in the gas", "ligands": {"OAc": "acetato"}, "about": "Each species is calculated as one uncharged molecule in vacuum, in its lowest form found, whatever its form in a real solid, liquid or vapour. Molecules are chosen to fill series, and some have never been made.", "series": ["Loss of OAc from M(OAc)2 as a radical, in the gas", "Loss of X from CoX2 as a radical, in the gas"], "method": {"program": "The DFT code, in Gaussian basis sets, with all electrons and scalar relativity (X2C).", "structures": "Shapes, conformers and spins were searched with the learned potential OrbMol-v2. The lowest few of each spin were then relaxed in PBE0-D3(BJ), which also gave the harmonic vibrations. That used x2c-TZVPPall on C and H, and the energies' basis on other atoms.", "energies": "Single points on those structures, each with a search for lower electronic states, in x2c-TZVPPall (quadruple zeta from K on) with added diffuse functions, and with no counterpoise correction. Open shells are unrestricted, and so is a singlet where that lowers it. Each species has the spin that is lowest in ωB97M-V, which is the main method. ωB97M(2) is a double hybrid. Its second-order term can fail badly for a partly filled d shell, above all in the first row.", "CCSD(T)": "On restricted Hartree–Fock orbitals, in x2c-TZVPPall, plus MP2's change on going to x2c-QZVPPall with added diffuse functions. Hf to Hg instead have cc-pwCVTZ-PP and cc-pwCVQZ-PP, with core potentials. The valence is correlated, with any shells just under it, and the rest is frozen. It isn't extrapolated to a complete basis. Where CCSD(T)'s reference wasn't Hartree–Fock's lowest determinant, both runs of MP2 kept that reference, by maximum overlap. ", "thermal_terms": "An ideal gas at 1 bar, of rigid rotors with PBE0-D3(BJ)'s unscaled harmonic vibrations. The entropy of modes under about 100 cm⁻¹ is damped by Grimme's formula. Only one conformer counts, so entropies and free energies of floppy molecules are rough. All the methods share these terms, and the spin–orbit shift.", "charges_and_bond_orders": "Intrinsic charges and spin populations come from the DFT code's own form of intrinsic atomic orbitals, and bond orders are Wiberg–Mayer indices in similar orbitals.", "spin_orbit_coupling": "Only degenerate radicals' first-order lowering is counted, from their PBE0 orbitals, or for a free atom from the DFT code's built-in PBE atom."}, "check_against_measurements": "This reaction counts as unchecked, as the check had too few cases like it. On 30 measured transition metals' bond enthalpies (nearly all to F, Cl or methyl, and none of them to Zr or Hf), ωB97M-V is off by a mean of 18 kJ/mol (4.8%), and passes the marks that were set beforehand.", "check_of_the_search": "Of 139 random reactions that were searched again, with 2.5 times the effort and other random starts, 0 of 263 species and 2 of 32 saddles came out over 4 kJ/mol lower. The largest fall in a barrier was 41 kJ/mol (13%). The reaction enthalpies moved by a mean of 0.1 kJ/mol (0.04%). That leaves out 1 whose repeat hadn't ended.", "doubts": ["Some of these results are doubtful; see the notes after them."], "products_less_reactants": {"enthalpy_at_298_K_kJ_per_mol": {"ωB97M-V": 478.3, "PBE0-D3(BJ)": 463.1, "r²SCAN-D4": 447.9, "ωB97M(2)": 467.1, "CCSD(T)": 517.6}, "agreement": "The 5 values agree on its sign. They span 70 kJ/mol, or 15% of ωB97M-V's.", "its_parts_kJ_per_mol": {"ωB97M-V electronic energy": 489.2, "spin–orbit shift": 0.0, "PBE0-D3(BJ) zero-point energy": -11.1, "heating to 298 K": 0.3}, "PBE0-D3(BJ)_entropy_at_298_K_J_per_mol_K": 179, "ωB97M-V_Gibbs_energy_at_1_bar_kJ_per_mol": {"298 K": 425, "500 K": 386, "700 K": 348}, "D3(BJ)_dispersion's_part_of_PBE0's_value_kJ_per_mol": 5.3}, "the_broken_bond_in_PBE0-D3(BJ)": {"ligand": "OAc", "binds": "by 2 of its 2 possible donor atoms", "distances_Å": {"Co–O": [2.007, 2.007]}, "sum_of_those_bonds'_orders": 0.58, "ligand's_intrinsic_charge_e": -0.66, "ligand's_Bader_charge_e": -0.68, "electronic_energy_to_part_the_unrelaxed_fragments_kJ_per_mol": 486, "their_relaxation_afterwards_kJ_per_mol": {"the rest": -1, "the ligand": -11}}, "ceilings_on_the_rate": {"method": "A rough ceiling, as no path was searched: the equilibrium constant, times the rate at which the two products would rejoin if every collision of hard spheres 5 Å across did so, and at most kT/h. A barrier to rejoining, a change of spin or the need to line up makes the real rate lower, perhaps by powers of ten. It's the forward rate alone, in the high-pressure limit, so a small molecule at a reactor's pressure can be far slower, and a surface far faster. The rates aren't checked against measurements, and an error of 10 kJ/mol changes one 8-fold at 300 °C. The methods share their entropies, whose error can be tenfold too, and isn't in the spread.", "200 °C": {"log10_of_the_rate_per_s": {"ωB97M-V": -33.4, "PBE0-D3(BJ)": -31.7, "r²SCAN-D4": -30.1, "ωB97M(2)": -32.2, "CCSD(T)": -37.7}, "spread_across_methods_in_powers_of_ten": 7.7, "in_ωB97M-V": {"set_by": "the products' parting", "ΔH_kJ_per_mol": 477, "log10_of_the_prefactor_of_exp(−ΔH/RT)_per_s": 19.2}}, "300 °C": {"log10_of_the_rate_per_s": {"ωB97M-V": -24.2, "PBE0-D3(BJ)": -22.8, "r²SCAN-D4": -21.4, "ωB97M(2)": -23.1, "CCSD(T)": -27.7}, "spread_across_methods_in_powers_of_ten": 6.3, "in_ωB97M-V": {"set_by": "the products' parting", "ΔH_kJ_per_mol": 475, "log10_of_the_prefactor_of_exp(−ΔH/RT)_per_s": 19.2}}, "400 °C": {"log10_of_the_rate_per_s": {"ωB97M-V": -17.7, "PBE0-D3(BJ)": -16.5, "r²SCAN-D4": -15.3, "ωB97M(2)": -16.8, "CCSD(T)": -20.7}, "spread_across_methods_in_powers_of_ten": 5.4, "in_ωB97M-V": {"set_by": "the products' parting", "ΔH_kJ_per_mol": 474, "log10_of_the_prefactor_of_exp(−ΔH/RT)_per_s": 19.1}}}, "species": [{"species": "Co(OAc)2", "name": "bis(acetato)cobalt", "formula": "C4H6CoO4", "spin": "quartet", "⟨S²⟩_in_ωB97M-V": 3.757, "spins_tried": ["doublet", "quartet"], "electronic_energies_of_other_low_spins_over_this_one_kJ_per_mol": {"doublet": {"ωB97M-V": 45.3, "PBE0-D3(BJ)": 49.6, "r²SCAN-D4": 19.3, "ωB97M(2)": 18.7}}, "starts_relaxed": {"by the learned potential": 66, "by DFT, until clearly higher": 3}, "in_PBE0-D3(BJ)": {"bonds_to_the_centre": [{"ligand": "OAc", "count": 2, "binds": "by 2 of its 2 possible donor atoms", "distances_Å": {"Co–O": [2.007, 2.007]}, "sum_of_those_bonds'_orders": 0.58, "ligand's_intrinsic_charge_e": -0.66}], "angles_degrees": {"O–Co–O": [66, 135]}, "centre's_charge_e": {"intrinsic": 1.32, "Bader": 1.36}, "centre's_intrinsic_spin_population": 2.74, "dipole_moment_D": 0.12, "highest_filled_level_eV": -7.89, "orbital_gap_eV": 6.02, "zero_point_energy_kJ_per_mol": 269.7, "entropy_at_298_K_J_per_mol_K": 436, "strongest_harmonic_infrared_bands_[cm⁻¹,km/mol]": [[439, 123], [725, 189], [1446, 148], [1525, 594], [1567, 519]], "atoms_Å": "Co 0.000 0.000 0.000; O 1.714 0.515 -0.909; C 1.043 0.703 -1.969; C 1.712 1.120 -3.233; O -0.209 0.505 -1.932; H 2.625 1.670 -3.017; H 1.032 1.707 -3.845; H 1.977 0.218 -3.789; O -0.596 -1.552 1.125; C -1.052 -0.714 1.960; C -1.755 -1.167 3.193; O -0.917 0.522 1.707; H -1.622 -0.442 3.993; H -1.404 -2.152 3.491; H -2.822 -1.235 2.970"}}, {"species": "Co(OAc)", "name": "(acetato)cobalt", "formula": "C2H3CoO2", "spin": "triplet", "⟨S²⟩_in_ωB97M-V": 2.129, "spins_tried": ["singlet", "triplet", "quintet"], "electronic_energies_of_other_low_spins_over_this_one_kJ_per_mol": {"quintet": {"ωB97M-V": 25.2, "PBE0-D3(BJ)": -0.7, "r²SCAN-D4": 7.4, "ωB97M(2)": 26.4}, "broken-symmetry singlet (a mixture of spins, with ⟨S²⟩ = 0.92 in ωB97M-V)": {"ωB97M-V": 64.9, "PBE0-D3(BJ)": 65.0, "r²SCAN-D4": 67.8, "ωB97M(2)": 56.8}}, "starts_relaxed": {"by the learned potential": 58, "by DFT, until clearly higher": 15}, "in_PBE0-D3(BJ)": {"bonds_to_the_centre": [{"ligand": "OAc", "count": 1, "binds": "by 2 of its 2 possible donor atoms", "distances_Å": {"Co–O": [1.981, 2.043]}, "sum_of_those_bonds'_orders": 0.62, "ligand's_intrinsic_charge_e": -0.65}], "angles_degrees": {"O–Co–O": [66]}, "centre's_charge_e": {"intrinsic": 0.65, "Bader": 0.69}, "centre's_intrinsic_spin_population": 1.93, "dipole_moment_D": 1.57, "highest_filled_level_eV": -5.14, "orbital_gap_eV": 2.76, "zero_point_energy_kJ_per_mol": 133.6, "entropy_at_298_K_J_per_mol_K": 330, "strongest_harmonic_infrared_bands_[cm⁻¹,km/mol]": [[352, 35], [691, 92], [1451, 68], [1494, 287], [1584, 294]], "atoms_Å": "Co 0.000 0.000 0.000; O 1.386 1.344 -0.447; C 0.481 2.043 -1.004; C 0.849 3.349 -1.636; O -0.706 1.626 -1.015; H 1.316 3.990 -0.888; H -0.027 3.836 -2.055; H 1.590 3.171 -2.416"}}, {"species": "OAc", "name": "the neutral radical of the acetato ligand", "formula": "C2H3O2", "smiles": "CC([O])=O", "spin": "doublet", "⟨S²⟩_in_ωB97M-V": 0.757}], "notes_on_the_results": {"doubts": ["ωB97M-V's reaction energy is 39 kJ/mol below CCSD(T)'s 528 (both electronic), so the main value is unsure.", "The DFT code warned of Co(OAc)2 in CCSD(T) (reference not lowest), so that method's value is less sure.", "The DFT code warned of Co(OAc) in CCSD(T) (excited root, other roots), so that method's value is less sure.", "The DFT code warned of OAc in CCSD(T) (other roots, reference not lowest), so that method's value is less sure."]}, "run_times": ["search over shapes, conformers and spins, with the learned potential OrbMol-v2, 3 runs (7 to 15 atoms): 19 to 173 s each on 4 vCPUs (AMD EPYC).", "PBE0-D3(BJ) relaxations and vibrations, in the DFT code (15 atoms): 1,251 s on 8 vCPUs (AMD EPYC).", "single points in four functionals, with PBE0's charges and bond orders, in the DFT code, 2 runs (15 atoms): 441 to 560 s each on 8 vCPUs (AMD EPYC).", "PBE0-D3(BJ) relaxations and vibrations, in the DFT code, 2 runs (7 to 8 atoms): 73 to 3,363 s each on 4 vCPUs (AMD EPYC).", "single points in four functionals, with PBE0's charges and bond orders, in the DFT code, 4 runs (7 to 8 atoms): 21 to 486 s each on 4 vCPUs (AMD EPYC).", "CCSD(T) in a triple-zeta basis, and MP2 in a quadruple-zeta one, in the DFT code, in which at least one calculation stopped for want of memory, 2 runs (15 atoms): 419 to 797 s each on 16 vCPUs (AMD EPYC).", "CCSD(T) in a triple-zeta basis, and MP2 in a quadruple-zeta one, in the DFT code, 2 runs (15 atoms): 5,791 to 6,975 s each on 32 vCPUs (AMD EPYC).", "CCSD(T) in a triple-zeta basis, and MP2 in a quadruple-zeta one, in the DFT code, 3 runs (7 to 8 atoms): 58 to 2,752 s each on 8 vCPUs (AMD EPYC, Intel Xeon).", "PBE0-D3(BJ) single points of the two unrelaxed fragments, in the DFT code (8 atoms): 30 s on 4 vCPUs (AMD EPYC)."]}